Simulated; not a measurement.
{"formula": "Co2GaAl", "space_group": "P4/mmm", "property": "surface energy and work function", "of": {"face": "(1 0 0)", "terminations": ["CoGa, with CoAl at 1.99 Å beneath it as cut", "CoAl, with CoGa at 1.99 Å beneath it as cut"]}, "method": {"name": "r²SCAN on a slab", "program": "dft", "known_error": "In our r²SCAN tests on four faces of Fe and Ni, work functions were 0.25 to 1.0 eV too low, and Fe's mean surface energy matched measurement; other magnets' are untested."}, "notes": ["The slab was started in the crystal's magnetic order, and no other was tried at the face.", "The surface stress is rough: in our test on one face of a metal, it went from 0.8 to 1.9 N/m with the mesh and the thickness.", "The moments are sizes, for each element's outermost atoms, however deep those lie. Each is within a sphere whose radius is about 0.4 of its atom's shortest bond, so a change in that bond at the face changes the value by that alone.", "The cut breaks 17.2 Co–Al (2.47 Å), 17.2 Co–Co (2.81 Å), 17.2 Co–Ga (2.47 Å) and 17.2 Ga–Al (2.81 Å) bonds per nm², for the two new faces together.", "The slab's two sides differ, so its energy and stress are their means, and any pair of numbers is in the order of the terminations.", "The slab is bare and stoichiometric. A learned potential (PET-OMat) chose its cut and starting positions, from which r²SCAN relaxed it, with its middle held. A reconstruction may have been missed, and no other thickness was tried.", "The remaining notes are on the crystal's structure and ground state.", "r²SCAN puts the magnetic metals Cr, Fe and Co too low in energy beside many of their compounds, so one that has been made can seem unstable, most of all where that element is among its competing phases.", "r²SCAN can give a metal moments that are too large, or that the real one lacks, and can choose the wrong order."], "caution": "Some of these results are doubtful; see the notes after them.", "values": {"mean_surface_energy_J_per_m2": 2.0, "work_function_eV": [4.98, 4.93], "mean_tensile_surface_stress_averaged_over_directions_N_per_m": 2.4, "outer_atoms_move_out_from_slab_middle_A": [{"Co": 0.01, "Ga": 0.07}, {"Co": -0.04, "Al": 0.08}], "moment_within_spheres_of_topmost_atoms_μB": [{"Co": 1.43}, {"Co": 1.33}], "their_moment_within_spheres_in_the_crystal_μB": [{"Co": 0.71}, {"Co": 0.71}]}, "structure": {"cell": {"a": 3.973, "c": 2.919}, "sites": [["Co", "2e", 0, 0.5, 0.5], ["Ga", "1a", 0, 0, 0], ["Al", "1c", 0.5, 0.5, 0]], "relaxed_in": "r²SCAN", "starting_structure": "a calculated one from the Alexandria database", "slab": {"atoms": 12, "thickness_A": 11.9, "surface_cell": {"a": 2.92, "b": 3.97, "gamma": 90.0}}}, "ground_state": {"method": "r²SCAN", "program": "dft", "energy_above_hull_meV_per_atom": 2, "magnetic_order": "antiferromagnetic"}, "notes_on_the_results": {"notes": ["Those differ slightly, which adds to the error of any difference between the runs, and can by itself fail a check."]}, "run_times": {"this_property": ["The learned potential PET-OMat, first guess at the structure, which DFT may not use (4 atoms): 9 s on 4 vCPUs (AMD EPYC).", "The learned potential PET-OMat, screening and relaxations of candidate slabs, 3 runs (at most 96 atoms): from 19 s (1 face) to 1.9 min (13 faces) on 16 vCPUs, summing to 2.9 min.", "r²SCAN relaxation in a fixed cell, 4 runs (spin-polarised, cell with vacuum): from 40 s (12 atoms, 130 k-points, 5 steps) to 88 s (32 atoms, 49 k-points, 5 steps) on 16 vCPUs (AMD EPYC), summing to 4.7 min.", "r²SCAN single point, 9 runs (spin-polarised): from 15 s (4 atoms, 4,508 k-points) to 3.4 min (32 atoms, 100 k-points, cell with vacuum) on 16 vCPUs (AMD EPYC), summing to 10 min.", "r²SCAN relaxation in a fixed cell (16 atoms, 100 k-points, spin-polarised, cell with vacuum, 7 steps): 7.7 min on 16 vCPUs (AMD EPYC).", "Together these used 6.8 vCPU-hours.", "These runs were for 5 cuts of its faces together."]}}